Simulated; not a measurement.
{"formula": "Y2SnC", "space_group": "R-3m", "property": "optical response and colour of a metal", "method": {"name": "r²SCAN", "program": "dft", "known_error": "In our tests on 21 metals, its reflectance near 633 nm missed the measured one by 4 percentage points in the median, but by 19 to 28 in copper, TiN and AuAl₂, and in an earlier test by 38 in VN."}, "notes": ["The spectrum is that of independent particles, without local fields or spin–orbit coupling. The free electrons' damping isn't calculated, but taken as 0.1 eV. The transitions between bands are smeared by 0.1 eV, and their lifetimes, which would smooth peaks and dips, are left out.", "The lowest plasmon is taken as the first energy at which ε₁ rises through zero with an ε₂ under 2, or under 5 if that zero is sharp. The strongest peak of energy loss can lie far higher. Over 8 eV ε₁ often grazes zero, so the plasmon can be many eV wide, and another zero could have counted. Its energy hasn't been tested against measurement."], "values": {"unscreened_plasma_energy_of_free_electrons_eV": 4.34, "least_unscreened_plasma_energy_over_polarisations_eV": 1.45, "polarisation_of_plasmon_and_onset": "across c", "lowest_plasmon_eV": 13.09, "interband_onset_eV": 0.71, "reflectance_percent": {"450 nm": 43, "550 nm": 49, "633 nm": 50, "650 nm": 51}, "permittivity_at_633_nm": {"ε1": 0.22, "ε2": 11}, "interband_ε2": {"0.5 eV": 0.0, "0.75 eV": 2.4, "1 eV": 14, "1.25 eV": 17, "1.5 eV": 20, "2 eV": 11, "3 eV": 8.9, "5 eV": 5.8}, "colour_CIELAB": {"L*": 75, "a*": -2, "b*": 6, "C*": 6}, "sunlight_absorbed_by_an_opaque_piece_percent": 50, "daylight_through_a_10_nm_film_percent": 33, "width_of_hyperbolic_range_eV": 0.47, "absorption_of_a_small_sphere_in_water_um2_per_um3": {"400 to 700 nm": 21, "700 to 1350 nm": 6.0}, "mean_interband_ε2_from_800_to_2500_nm": 11}, "structure": {"cell": {"a": 3.635, "c": 23.573}, "sites": [["Y", "6c", 0, 0, 0.2236], ["Sn", "3a", 0, 0, 0], ["C", "3b", 0, 0, 0.5]], "relaxed_in": "r²SCAN", "starting_structure": "a calculated one from the Alexandria database"}, "ground_state": {"method": "r²SCAN", "program": "dft", "energy_above_hull_meV_per_atom": 73, "magnetic_order": "none"}, "notes_on_the_results": {"notes": ["A reflectance is a flat surface's at normal incidence, and the colour is that of its mirror reflection in daylight. They and ε are means over polarisations. The film is free-standing, and the sunlight is AM1.5G. The sphere is far smaller than the wavelength, and a value for a range is a mean over photon energy.", "The crystal is so anisotropic that the film is calculated from the whole tensor of ε, and not from its mean. The film's value is the daylight that passes through flat grains which are much wider than the wavelength, averaged over all their orientations, for unpolarised light that falls face on. A single crystal 10 nm thick would pass 30 to 36%, depending on its orientation. A film whose grains are far smaller than its thickness would pass 34%, by Bruggeman's effective medium. We haven't tested either model of the grains against a measured film, and grains of a size between them can give a value outside both.", "The free electrons' plasma energy is 4.34 eV (5.2 across c and 1.5 along c). The plasmon is given for light polarised across c, where the crystal conducts best. That polarisation's ε₁ first rises through zero at 1.03 eV, but with an ε₂ of 14 that is too damped to count as a plasmon. The lowest zero that is sharp, or has little loss, is the plasmon at 13.09 eV.", "Up to 8 eV, the mean ε₂ of the transitions between bands has local peaks of 20 at 1.5 eV and 5.9 at 6.6 eV. For light polarised across c, the ε₂ of the transitions between bands first reaches 1 at 0.71 eV. A clear window, in which it stays under 1 just above the plasmon, is looked for only where the plasmon lies under 5 eV.", "At 633 nm, by axis, ε is −6.0 + 14i across c and 13 + 6.0i along c. Depending on the polarisation, it reflects 58% across c and 34% along c, a contrast of 24 points.", "The absorption of a small sphere of it in water has no strong, clear peak between 0.5 and 5 eV, but rises to 84 μm² per μm³ by 5 eV. The sphere's plasmon needs ε₁ near −3.5 and a small ε₂.", "From 0.37 eV to 0.84 eV the crystal is hyperbolic: ε₁ is negative for one polarisation and positive for another, and in both larger in size than ε₂. The loss matters least at 0.59 eV, where ε is −55 + 13i across c and 15 + 1.0i along c. Its lower end is set by the positive ε₁, and just beyond it ε is 3.4 + 4.2i along c. Its upper end is set by the negative ε₁, and just beyond it ε is −10 + 11i across c."]}, "run_times": {"this_property": ["r²SCAN single point with independent-particle optics (4 atoms, 722 k-points, 361-point k-mesh for the optics, 57 bands, k·p interpolation between the k-points): 35 s on 4 vCPUs (Intel Xeon)."]}}